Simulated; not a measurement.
{"series": "recombinative desorption, as the crystal changes (reaction: CH₃* + H* → CH₄(g); face: (001)-2×1; cover of the other sites: H; site: neighbouring atoms of two dimers in one row)", "what_changes": "the crystal", "about": "These values are gathered from the members' own records, and the series may have further members that aren't given here. A pair of members is compared in the methods that have both. The methods disagree on it if two put it in opposite orders, each by more than any stated margin, and it's otherwise too close to tell if one is within that margin. Signs are counted likewise. A percentage is null where the mean size is within the margin. Agreement between methods doesn't show that they're right.", "quantities": [{"quantity": "the barrier from the lowest earlier minimum on the surface to the saddle, in eV", "methods_and_checks": ["Plane-wave PAW DFT on slabs in the DFT code, with no zero-point terms. A learned potential proposed the structures, r²SCAN+rVV10 converged them, and any other method is a single point on those. This sort of step missed our check against measurements. Against 6 measured barriers to the desorption of H₂ from Si, Ge and diamond, and of HCl and HBr from Ge, with zero-point terms added and the lowest of our mechanisms for each, r²SCAN+rVV10 was off by 0.33 eV on average (15% of their mean size), and too high in 4. On the same structures the error was 0.34 eV (15%) in HSE06-D3(BJ), 0.43 eV (19%) in rev-vdW-DF2, 0.49 eV (21%) in RPBE. Of 8 differences over 0.3 eV between those cases, r²SCAN+rVV10 had the right sign in 8, and was off by 0.63 eV (39%) on average. Most of the references rest on desorption peaks with an assumed prefactor, and are uncertain by about 15%. The largest misses, on diamond, are each for one mechanism. RPBE has no dispersion term, so can put a state that dispersion binds, as it does a large adsorbed molecule, far too high. The methods' agreement is therefore also counted without it. A value “on a cluster” is a hybrid's on the slab, corrected to the named method on a cluster that is cut from it, and so isn't independent of that hybrid's."], "members": [{"member": "Ge, at neighbouring atoms of two dimers in one row (Ge–CH₃ and Ge–H)", "r²SCAN+rVV10": 2.55, "HSE06-D3(BJ)": 2.64, "rev-vdW-DF2": 2.22, "RPBE": 2.29, "ωB97M-V on a cluster": 2.94}, {"member": "Si, at neighbouring atoms of two dimers in one row (Si–CH₃ and Si–H)", "note": "Its own record lists a doubt.", "r²SCAN+rVV10": 3.09, "CCSD(T) on a cluster": 3.44, "HSE06-D3(BJ)": 3.09, "rev-vdW-DF2": 2.88, "RPBE": 2.92, "ωB97M-V": 3.44}], "agreement": {"margin": 0.03, "all methods but RPBE and ωB97M-V on a cluster and CCSD(T) on a cluster": {"on_each_member's_sign": {"agree": 2, "disagree": 0}, "on_each_pair's_order": {"agree": 1, "disagree": 0}}, "all methods": {"on_each_member's_sign": {"agree": 2, "disagree": 0}, "on_each_pair's_order": {"agree": 1, "disagree": 0}}, "HSE06-D3(BJ) against r²SCAN+rVV10": {"on_each_member's_sign": {"agree": 2, "disagree": 0}, "on_each_pair's_order": {"agree": 1, "disagree": 0}, "mean_difference": 0.045, "mean_absolute_difference_as_percent_of_the_mean_size": 1.6, "mean_absolute_difference_in_changes_between_members_as_percent_of_their_mean_size": 16.7}, "rev-vdW-DF2 against r²SCAN+rVV10": {"on_each_member's_sign": {"agree": 2, "disagree": 0}, "on_each_pair's_order": {"agree": 1, "disagree": 0}, "mean_difference": -0.27, "mean_absolute_difference_as_percent_of_the_mean_size": 9.6, "mean_absolute_difference_in_changes_between_members_as_percent_of_their_mean_size": 22.2}, "RPBE against r²SCAN+rVV10": {"on_each_member's_sign": {"agree": 2, "disagree": 0}, "on_each_pair's_order": {"agree": 1, "disagree": 0}, "mean_difference": -0.215, "mean_absolute_difference_as_percent_of_the_mean_size": 7.6, "mean_absolute_difference_in_changes_between_members_as_percent_of_their_mean_size": 16.7}}}, {"quantity": "the largest rise on the whole way from the reactants to the products, any desorption included, in eV", "methods_and_checks": ["Plane-wave PAW DFT on slabs in the DFT code, with no zero-point terms. A learned potential proposed the structures, r²SCAN+rVV10 converged them, and any other method is a single point on those. This sort of step missed our check against measurements. Against 6 measured barriers to the desorption of H₂ from Si, Ge and diamond, and of HCl and HBr from Ge, with zero-point terms added and the lowest of our mechanisms for each, r²SCAN+rVV10 was off by 0.33 eV on average (15% of their mean size), and too high in 4. On the same structures the error was 0.34 eV (15%) in HSE06-D3(BJ), 0.43 eV (19%) in rev-vdW-DF2, 0.49 eV (21%) in RPBE. Of 8 differences over 0.3 eV between those cases, r²SCAN+rVV10 had the right sign in 8, and was off by 0.63 eV (39%) on average. Most of the references rest on desorption peaks with an assumed prefactor, and are uncertain by about 15%. The largest misses, on diamond, are each for one mechanism. RPBE has no dispersion term, so can put a state that dispersion binds, as it does a large adsorbed molecule, far too high. The methods' agreement is therefore also counted without it. A value “on a cluster” is a hybrid's on the slab, corrected to the named method on a cluster that is cut from it, and so isn't independent of that hybrid's."], "members": [{"member": "Ge, at neighbouring atoms of two dimers in one row (Ge–CH₃ and Ge–H)", "r²SCAN+rVV10": 2.55, "HSE06-D3(BJ)": 2.64, "rev-vdW-DF2": 2.22, "RPBE": 2.29, "ωB97M-V on a cluster": 2.94}, {"member": "Si, at neighbouring atoms of two dimers in one row (Si–CH₃ and Si–H)", "note": "Its own record lists a doubt.", "r²SCAN+rVV10": 3.09, "CCSD(T) on a cluster": 3.44, "HSE06-D3(BJ)": 3.09, "rev-vdW-DF2": 2.88, "RPBE": 2.92, "ωB97M-V": 3.44}], "agreement": {"margin": 0.03, "all methods but RPBE and ωB97M-V on a cluster and CCSD(T) on a cluster": {"on_each_member's_sign": {"agree": 2, "disagree": 0}, "on_each_pair's_order": {"agree": 1, "disagree": 0}}, "all methods": {"on_each_member's_sign": {"agree": 2, "disagree": 0}, "on_each_pair's_order": {"agree": 1, "disagree": 0}}, "HSE06-D3(BJ) against r²SCAN+rVV10": {"on_each_member's_sign": {"agree": 2, "disagree": 0}, "on_each_pair's_order": {"agree": 1, "disagree": 0}, "mean_difference": 0.045, "mean_absolute_difference_as_percent_of_the_mean_size": 1.6, "mean_absolute_difference_in_changes_between_members_as_percent_of_their_mean_size": 16.7}, "rev-vdW-DF2 against r²SCAN+rVV10": {"on_each_member's_sign": {"agree": 2, "disagree": 0}, "on_each_pair's_order": {"agree": 1, "disagree": 0}, "mean_difference": -0.27, "mean_absolute_difference_as_percent_of_the_mean_size": 9.6, "mean_absolute_difference_in_changes_between_members_as_percent_of_their_mean_size": 22.2}, "RPBE against r²SCAN+rVV10": {"on_each_member's_sign": {"agree": 2, "disagree": 0}, "on_each_pair's_order": {"agree": 1, "disagree": 0}, "mean_difference": -0.215, "mean_absolute_difference_as_percent_of_the_mean_size": 7.6, "mean_absolute_difference_in_changes_between_members_as_percent_of_their_mean_size": 16.7}}}, {"quantity": "the reaction energy, in eV", "methods_and_checks": ["Plane-wave PAW DFT on slabs in the DFT code, with no zero-point terms. A learned potential proposed the structures, r²SCAN+rVV10 converged them, and any other method is a single point on those. This sort of step missed our check against measurements. Against 6 measured barriers to the desorption of H₂ from Si, Ge and diamond, and of HCl and HBr from Ge, with zero-point terms added and the lowest of our mechanisms for each, r²SCAN+rVV10 was off by 0.33 eV on average (15% of their mean size), and too high in 4. On the same structures the error was 0.34 eV (15%) in HSE06-D3(BJ), 0.43 eV (19%) in rev-vdW-DF2, 0.49 eV (21%) in RPBE. Of 8 differences over 0.3 eV between those cases, r²SCAN+rVV10 had the right sign in 8, and was off by 0.63 eV (39%) on average. Most of the references rest on desorption peaks with an assumed prefactor, and are uncertain by about 15%. The largest misses, on diamond, are each for one mechanism. RPBE has no dispersion term, so can put a state that dispersion binds, as it does a large adsorbed molecule, far too high. The methods' agreement is therefore also counted without it. A value “on a cluster” is a hybrid's on the slab, corrected to the named method on a cluster that is cut from it, and so isn't independent of that hybrid's."], "members": [{"member": "Ge, at neighbouring atoms of two dimers in one row (Ge–CH₃ and Ge–H)", "r²SCAN+rVV10": 1.3, "HSE06-D3(BJ)": 1.32, "rev-vdW-DF2": 0.87, "RPBE": 0.6, "ωB97M-V on a cluster": 1.44}, {"member": "Si, at neighbouring atoms of two dimers in one row (Si–CH₃ and Si–H)", "note": "Its own record lists a doubt.", "r²SCAN+rVV10": 2.08, "HSE06-D3(BJ)": 2.1, "rev-vdW-DF2": 2.06, "RPBE": 1.7, "ωB97M-V": 2.48}], "agreement": {"margin": 0.03, "all methods but RPBE and ωB97M-V on a cluster": {"on_each_member's_sign": {"agree": 2, "disagree": 0}, "on_each_pair's_order": {"agree": 1, "disagree": 0}}, "all methods": {"on_each_member's_sign": {"agree": 2, "disagree": 0}, "on_each_pair's_order": {"agree": 1, "disagree": 0}}, "HSE06-D3(BJ) against r²SCAN+rVV10": {"on_each_member's_sign": {"agree": 2, "disagree": 0}, "on_each_pair's_order": {"agree": 1, "disagree": 0}, "mean_difference": 0.02, "mean_absolute_difference_as_percent_of_the_mean_size": 1.2, "mean_absolute_difference_in_changes_between_members_as_percent_of_their_mean_size": 0.0}, "rev-vdW-DF2 against r²SCAN+rVV10": {"on_each_member's_sign": {"agree": 2, "disagree": 0}, "on_each_pair's_order": {"agree": 1, "disagree": 0}, "mean_difference": -0.225, "mean_absolute_difference_as_percent_of_the_mean_size": 13.3, "mean_absolute_difference_in_changes_between_members_as_percent_of_their_mean_size": 52.6}, "RPBE against r²SCAN+rVV10": {"on_each_member's_sign": {"agree": 2, "disagree": 0}, "on_each_pair's_order": {"agree": 1, "disagree": 0}, "mean_difference": -0.54, "mean_absolute_difference_as_percent_of_the_mean_size": 32.0, "mean_absolute_difference_in_changes_between_members_as_percent_of_their_mean_size": 41.0}}}]}